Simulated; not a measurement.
{"formula": "Mg5PdAg6", "space_group": "Immm", "property": "relaxed structure and formation energy", "method": {"name": "r²SCAN", "program": "dft", "known_error": "On alloys and other crystals with few anions or none in our tests, it missed measured formation enthalpies by 0.05 eV per atom and volumes by 1.5% on average. Its competing phases and elements may have used any of our builds. Put on one zero, their energies agreed within 0.13 meV per atom in nine of ten, but about one magnetic run in fifty ended in another state."}, "notes": ["A learned potential took the relaxation's first steps, and DFT finished it. No distortion of lower symmetry was looked for, except any that an order of spins or orbitals brings, so the crystal may be unstable against one.", "The hull is built from a list of measured and predicted phases of these elements, in the same method. Most of those were relaxed by a learned potential and then loosely by DFT, which in a few left the potential's cell as it was.", "In our tests the cohesive energies of 22 transition metals missed by 0.4 eV per atom on average, and a compound carries its elements' errors in proportion.", "The states at the Fermi level are averaged over about 0.1 eV.", "A label such as Mg1 counts that element's sites, in the structure's order.", "The formation energy is relative to hcp Mg, fcc Pd (ferromagnetic in r²SCAN, unlike the real metal; the moments lower that metal by about 10 meV per Pd atom) and fcc Ag.", "Our list of phases has no other structure of this formula, so none was compared."], "values": {"formation_energy_eV_per_atom": -0.215, "energy_above_hull_meV_per_atom": 54, "cohesive_energy_eV_per_atom": 2.7, "band_gap_eV": 0.0, "states_at_fermi_level_per_eV_per_atom": 0.27, "unenhanced_sommerfeld_coefficient_mJ_per_K2_per_mol_of_atoms": 0.64, "density_g_per_cm3": 6.91, "volume_Å3_per_atom": 17.52, "magnetic_order": "none", "dimensions_of_bonding": 3, "is_polar": false, "nearest_neighbours_Å": {"Mg–Ag": 2.78, "Pd–Ag": 2.89}, "neighbours": {"Mg1": "8 Ag (4 at 2.79 and 4 at 2.84 Å) and 4 Mg at 3.12 Å [cuboctahedron]", "Mg2": "8 Ag (2 at 2.78, 4 at 2.89 and 2 at 3.03 Å), 2 Pd at 2.89 Å and 2 Mg at 3.14 Å [cuboctahedron]", "Mg3": "8 Ag (6 at 2.83 and 2 at 2.87 Å) and 4 Mg (2 at 3.12 and 2 at 3.14 Å) [cuboctahedron]", "Pd": "8 Ag (4 at 2.89 and 4 at 2.93 Å) and 4 Mg at 2.89 Å [cuboctahedron]", "Ag1": "6 Mg (2 at 2.78, 2 at 2.79 and 2 at 2.87 Å), 2 Pd at 2.93 Å and 4 Ag at 3.04 Å [cuboctahedron]", "Ag2": "7 Mg at 2.83 to 3.03 Å, 1 Pd at 2.89 Å and 4 Ag (2 at 3.04 and 2 at 3.06 Å) [cuboctahedron]"}, "lowest_mixture_of_other_formulas": [{"formula": "Mg3PdAg2", "space_group": "P4/mmm", "share_of_atoms": 0.5, "formation_energy_eV_per_atom": -0.381, "structure_is_from": "Alexandria"}, {"formula": "MgAg3", "space_group": "Cmcm", "share_of_atoms": 0.333, "formation_energy_eV_per_atom": -0.13, "structure_is_by_analogy": true}, {"formula": "MgAg", "space_group": "Pm-3m", "share_of_atoms": 0.167, "formation_energy_eV_per_atom": -0.211, "structure_is_from": "the Materials Project"}], "energy_above_that_mixture_meV_per_atom": 54}, "structure": {"cell": {"a": 4.297, "b": 7.544, "c": 12.971}, "sites": [["Mg", "2a", 0, 0, 0], ["Mg", "4i", 0, 0, 0.351], ["Mg", "4j", 0.5, 0, 0.1742], ["Pd", "2d", 0.5, 0, 0.5], ["Ag", "4h", 0, 0.2649, 0.5], ["Ag", "8l", 0, 0.2448, 0.166]], "relaxed_in": "r²SCAN", "before_relaxation": {"source": "a calculated one from the Alexandria database", "space_group": "Immm", "cell": {"a": 4.32, "b": 7.636, "c": 13.089}, "sites": [["Mg", "2a", 0, 0, 0], ["Mg", "4i", 0, 0, 0.3525], ["Mg", "4j", 0.5, 0, 0.1746], ["Pd", "2d", 0.5, 0, 0.5], ["Ag", "4h", 0, 0.2672, 0.5], ["Ag", "8l", 0, 0.2442, 0.1668]]}}, "notes_on_the_results": {"notes": ["No lower state came from starting with parallel spins."]}, "run_times": {"relaxation_and_ground_state": ["The learned potential PET-MAD, first guess at the structure, which DFT may not use (12 atoms): 9 s on 4 vCPUs (AMD EPYC).", "r²SCAN single point, 4 runs (12 atoms): from 13 s (144 k-points, spin-polarised, light settings) to 29 s (48 k-points, spin-polarised) on 4 vCPUs, summing to 71 s.", "r²SCAN single point (12 atoms, 432 k-points): 7 s on 16 vCPUs (AMD EPYC).", "r²SCAN relaxation, 2 runs (12 atoms): 11 s (192 k-points, 8 steps) and 19 s (432 k-points, 9 steps) on 16 vCPUs (AMD EPYC).", "r²SCAN single point with band energies (12 atoms, 243 k-points, bands at 193 k-points): 10 s on 16 vCPUs (AMD EPYC).", "Together these used 18 vCPU-minutes."]}}